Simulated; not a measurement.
{"formula": "C11H12NO5P", "space_group": "P2_1", "property": "electric field gradients and quadrupole couplings", "method": {"name": "r²SCAN+rVV10", "program": "dft", "known_error": "In our tests on 74 crystals, 83 quadrupole couplings of various elements lay typically 10% from the measured ones, and within 25% four times in five, though small ones can be far off."}, "notes": ["The gradients are for atoms at rest. Vzz is the tensor's principal value of largest size. A coupling is the size of eQVzz/h, for the isotope's tabulated quadrupole moment Q (Stone, IAEA, INDC(NDS)-0833, 2021). A site's number counts its element's sites in the structure's order.", "Our tests had no ²H, and no ¹⁴N in a molecule. Where water or a CH₃, NH₃ or NH₄ group turns, a measured coupling is an average, and can be far smaller.", "The remaining notes are on the crystal's structure and ground state.", "In a crystal of molecules, the gap in r²SCAN+rVV10 was typically 35 to 45% narrower than by G₀W₀ in our tests."], "caution": "Some of these results are doubtful; see the notes after them.", "values": {"sites": {"C1": {"Vzz_1e21_V_per_m2": 4.36, "asymmetry": 0.27}, "C2": {"Vzz_1e21_V_per_m2": 0.177, "asymmetry": 0.6}, "C3": {"Vzz_1e21_V_per_m2": 4.63, "asymmetry": 0.25}, "C4": {"Vzz_1e21_V_per_m2": 2.83, "asymmetry": 0.61}, "C5": {"Vzz_1e21_V_per_m2": 3.29, "asymmetry": 0.11}, "C6": {"Vzz_1e21_V_per_m2": 3.14, "asymmetry": 0.56}, "C7": {"Vzz_1e21_V_per_m2": 3.1, "asymmetry": 0.61}, "C8": {"Vzz_1e21_V_per_m2": 4.55, "asymmetry": 0.3}, "C9": {"Vzz_1e21_V_per_m2": -3.37, "asymmetry": 0.92}, "C10": {"Vzz_1e21_V_per_m2": 3.25, "asymmetry": 0.11}, "C11": {"Vzz_1e21_V_per_m2": 4.53, "asymmetry": 0.3}, "H1": {"Vzz_1e21_V_per_m2": 2.68, "asymmetry": 0.07, "isotope": "2H", "quadrupole_coupling_size_MHz": 0.185, "highest_NQR_line_MHz": 0.142}, "H2": {"Vzz_1e21_V_per_m2": 2.65, "asymmetry": 0.05, "isotope": "2H", "quadrupole_coupling_size_MHz": 0.183, "highest_NQR_line_MHz": 0.139}, "H3": {"Vzz_1e21_V_per_m2": 2.64, "asymmetry": 0.05, "isotope": "2H", "quadrupole_coupling_size_MHz": 0.182, "highest_NQR_line_MHz": 0.139}, "H4": {"Vzz_1e21_V_per_m2": 2.64, "asymmetry": 0.08, "isotope": "2H", "quadrupole_coupling_size_MHz": 0.182, "highest_NQR_line_MHz": 0.14}, "H5": {"Vzz_1e21_V_per_m2": 2.66, "asymmetry": 0.08, "isotope": "2H", "quadrupole_coupling_size_MHz": 0.184, "highest_NQR_line_MHz": 0.141}, "H6": {"Vzz_1e21_V_per_m2": 2.81, "asymmetry": 0.05, "isotope": "2H", "quadrupole_coupling_size_MHz": 0.195, "highest_NQR_line_MHz": 0.148}, "H7": {"Vzz_1e21_V_per_m2": 2.58, "asymmetry": 0.07, "isotope": "2H", "quadrupole_coupling_size_MHz": 0.178, "highest_NQR_line_MHz": 0.137}, "H8": {"Vzz_1e21_V_per_m2": 2.63, "asymmetry": 0.06, "isotope": "2H", "quadrupole_coupling_size_MHz": 0.182, "highest_NQR_line_MHz": 0.139}, "H9": {"Vzz_1e21_V_per_m2": 2.73, "asymmetry": 0.07, "isotope": "2H", "quadrupole_coupling_size_MHz": 0.189, "highest_NQR_line_MHz": 0.145}, "H10": {"Vzz_1e21_V_per_m2": 2.8, "asymmetry": 0.06, "isotope": "2H", "quadrupole_coupling_size_MHz": 0.193, "highest_NQR_line_MHz": 0.148}, "H11": {"Vzz_1e21_V_per_m2": 2.63, "asymmetry": 0.07, "isotope": "2H", "quadrupole_coupling_size_MHz": 0.181, "highest_NQR_line_MHz": 0.139}, "H12": {"Vzz_1e21_V_per_m2": 2.88, "asymmetry": 0.03, "isotope": "2H", "quadrupole_coupling_size_MHz": 0.199, "highest_NQR_line_MHz": 0.151}, "P": {"Vzz_1e21_V_per_m2": -16.8, "asymmetry": 0.03}, "O1": {"Vzz_1e21_V_per_m2": 15.5, "asymmetry": 0.41, "isotope": "17O", "quadrupole_coupling_size_MHz": 9.62, "highest_NQR_line_MHz": 2.8}, "O2": {"Vzz_1e21_V_per_m2": 16.1, "asymmetry": 0.63, "isotope": "17O", "quadrupole_coupling_size_MHz": 9.97, "highest_NQR_line_MHz": 2.8}, "O3": {"Vzz_1e21_V_per_m2": 15.9, "asymmetry": 0.62, "isotope": "17O", "quadrupole_coupling_size_MHz": 9.87, "highest_NQR_line_MHz": 2.78}, "O4": {"Vzz_1e21_V_per_m2": -14.9, "asymmetry": 0.01, "isotope": "17O", "quadrupole_coupling_size_MHz": 9.24, "highest_NQR_line_MHz": 2.77}, "O5": {"Vzz_1e21_V_per_m2": 15.7, "asymmetry": 0.65, "isotope": "17O", "quadrupole_coupling_size_MHz": 9.71, "highest_NQR_line_MHz": 2.72}, "N": {"Vzz_1e21_V_per_m2": -10.1, "asymmetry": 0.39, "Vzz_axis": "at 59° to its shortest bond (to C)", "isotope": "14N", "quadrupole_coupling_size_MHz": 5.0, "highest_NQR_line_MHz": 4.24}}}, "structure": {"cell": {"a": 6.138, "b": 10.006, "c": 9.225, "beta": 99.51}, "sites": [["C", "2a", 0.0069, 0, 0.4059], ["C", "2a", 0.0929, 0.1356, 0.3639], ["C", "2a", 0.0992, 0.7118, 0.7226], ["C", "2a", 0.0949, 0.0593, 0.8512], ["C", "2a", 0.127, 0.5945, 0.1845], ["C", "2a", 0.1865, 0.7259, 0.1601], ["C", "2a", 0.1697, 0.2839, 0.9332], ["C", "2a", 0.189, 0.2068, 0.5067], ["C", "2a", 0.1802, 0.9238, 0.8249], ["C", "2a", 0.2458, 0.1563, 0.9113], ["C", "2a", 0.2739, 0.114, 0.2699], ["H", "2a", 0.0762, 0.4464, 0.6906], ["H", "2a", 0.0625, 0.22, 0.576], ["H", "2a", 0.1075, 0.5131, 0.5159], ["H", "2a", 0.1629, 0.66, 0.8255], ["H", "2a", 0.2336, 0.7229, 0.6596], ["H", "2a", 0.2508, 0.5223, 0.2305], ["H", "2a", 0.2093, 0.054, 0.1734], ["H", "2a", 0.2588, 0.3034, 0.4845], ["H", "2a", 0.2841, 0.3607, 0.9818], ["H", "2a", 0.3571, 0.7576, 0.1901], ["H", "2a", 0.3364, 0.2094, 0.2366], ["H", "2a", 0.4189, 0.1311, 0.941], ["P", "2a", 0.4303, 0.9888, 0.5136], ["O", "2a", 0.0225, 0.8424, 0.7567], ["O", "2a", 0.1884, 0.9176, 0.4753], ["O", "2a", 0.3656, 0.1271, 0.5889], ["O", "2a", 0.3724, 0.8913, 0.8575], ["O", "2a", 0.4605, 0.042, 0.3515], ["N", "2a", 0.0427, 0.8194, 0.1021]], "relaxed_in": "r²SCAN+rVV10", "starting_structure": "a measured one from the Crystallography Open Database"}, "ground_state": {"method": "r²SCAN+rVV10", "program": "dft", "energy_above_hull_meV_per_atom": 305, "magnetic_order": "none"}, "notes_on_the_results": {"notes": ["By Löwdin's projections, N's p orbital along the axis of Vzz holds 1.62 electrons, and the two across it 1.13 each on average. These counts move charge from anions to cations, so they compare only between sites with like neighbours, and to about 0.03 electron. In our tests such counts followed large changes of a gradient, but not always those of about 10%.", "Where the asymmetry is near 1, Vzz's sign and axis say little.", "The remaining notes are on the crystal's structure and ground state.", "Its volume ends 9% smaller than in the measured structure from which it began. The calculation leaves out thermal and zero-point expansion."]}, "run_times": {"this_property": ["r²SCAN+rVV10 single point with electric field gradients (60 atoms, 72 k-points): 27 s on 16 vCPUs (Intel Xeon).", "r²SCAN+rVV10 single point (60 atoms, 72 k-points): 63 s on 16 vCPUs (Intel Xeon).", "Together these used 24 vCPU-minutes."]}}